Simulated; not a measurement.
{"formula": "La4CoAu2", "space_group": "C2/m", "property": "relaxed structure and formation energy", "method": {"name": "r²SCAN", "program": "our DFT code", "known_error": "On alloys and other crystals with few anions or none in our tests, it missed measured formation enthalpies by 0.05 eV per atom and volumes by 1.5% on average. Its competing phases and elements may have used any of our builds. Put on one zero, their energies agreed within 0.13 meV per atom in nine of ten, but about one magnetic run in fifty ended in another state."}, "notes": ["A learned potential took the relaxation's first steps, and DFT finished it. No distortion of lower symmetry was looked for, except any that an order of spins or orbitals brings, so the crystal may be unstable against one.", "The values with spin–orbit coupling rest on a further run, with no atom moved. All the others leave it out. In our tests on six compounds, our DFT code and VASP differed by 0.01 eV per atom on average in the coupling's effect on the formation energy.", "The hull is built from a list of measured and predicted phases of these elements, in the same method. Most of those were relaxed by a learned potential and then loosely by DFT, which in a few left the potential's cell as it was.", "In our tests the cohesive energies of 22 transition metals missed by 0.4 eV per atom on average, and a compound carries its elements' errors in proportion.", "The states at the Fermi level are averaged over about 0.1 eV.", "A label such as La1 counts that element's sites, in the structure's order.", "The formation energy is relative to double hcp La, ferromagnetic fcc Co (lower in r²SCAN than its usual form) and fcc Au.", "Our list of phases has no other structure of this formula, so none was compared.", "r²SCAN puts the magnetic metals Cr, Fe and Co too low in energy beside many of their compounds, so one that has been made can seem unstable, most of all where that element is among its competing phases. In our tests, the formation energies of CoSb, Co₂P, Zr₂Co, HfCo₂, FeGe, FeSi and Cr₃Si lay about 0.1 to 0.2 eV per atom above measured ones, but those of Pt's alloys with Cr or Fe (CrPt₃, FePt, FePt₃ and Fe₃Pt) lay about as far below."], "values": {"formation_energy_eV_per_atom": -0.487, "energy_above_hull_meV_per_atom": 61, "cohesive_energy_eV_per_atom": 4.39, "band_gap_eV": 0.0, "states_at_fermi_level_per_eV_per_atom": 0.89, "unenhanced_sommerfeld_coefficient_mJ_per_K2_per_mol_of_atoms": 2.11, "density_g_per_cm3": 8.28, "volume_Å3_per_atom": 28.88, "magnetic_order": "none", "formation_energy_with_spin_orbit_eV_per_atom": -0.498, "band_gap_with_spin_orbit_eV": 0.0, "states_at_fermi_level_with_spin_orbit_per_eV_per_atom": 0.89, "dimensions_of_bonding": 3, "is_polar": false, "nearest_neighbours_Å": {"La–Co": 2.73, "Au–Au": 3.13}, "neighbours": {"La1": "1 Co at 2.87 Å, 4 Au (2 at 3.17 and 2 at 3.19 Å) and 7 La at 3.81 to 4.02 Å", "La2": "2 Co at 2.73 Å (95° apart), 3 Au (2 at 3.20 and 1 at 3.30 Å) and 9 La at 3.69 to 4.02 Å", "Co": "6 La (4 at 2.73 and 2 at 2.87 Å) [octahedron, angles 85 to 95°]", "Au": "1 Au at 3.13 Å and 7 La at 3.17 to 3.30 Å"}, "lowest_mixture_of_other_formulas": [{"formula": "La2Au", "space_group": "Pnma", "share_of_atoms": 0.429, "formation_energy_eV_per_atom": -0.632, "structure_is_from": "the Materials Project"}, {"formula": "LaAu", "space_group": "Cmcm", "share_of_atoms": 0.286, "formation_energy_eV_per_atom": -0.9, "structure_is_from": "the Materials Project"}, {"formula": "LaCo", "space_group": "P6_3/mmc", "share_of_atoms": 0.286, "formation_energy_eV_per_atom": -0.07, "structure_is_from": "our own calculations"}], "energy_above_that_mixture_meV_per_atom": 61}, "structure": {"cell": {"a": 13.544, "b": 4.019, "c": 8.964, "beta": 124.05}, "sites": [["La", "4i", 0.0713, 0, 0.3675], ["La", "4i", 0.3427, 0, 0.9267], ["Co", "2a", 0, 0, 0], ["Au", "4i", 0.3738, 0, 0.3189]], "relaxed_in": "r²SCAN", "before_relaxation": {"source": "a calculated one from the Alexandria database", "space_group": "C2/m", "cell": {"a": 13.571, "b": 4.068, "c": 8.861, "beta": 123.91}, "sites": [["La", "4i", 0.0741, 0, 0.3654], ["La", "4i", 0.3398, 0, 0.9265], ["Co", "2a", 0, 0, 0], ["Au", "4i", 0.3744, 0, 0.3199]]}}, "notes_on_the_results": {"notes": ["No lower state came from starting with parallel or opposed spins."]}, "run_times": {"relaxation_and_ground_state": ["The learned potential PET-OMat, first guess at the structure, which DFT may not use (7 atoms): 15 s on 4 vCPUs (AMD EPYC).", "Our DFT code, r²SCAN single point, 10 runs (7 atoms): from 14 s (200 k-points, light settings) to 93 s (200 k-points, spin-polarised, light settings) on 4 vCPUs (AMD EPYC), summing to 8.0 min.", "Our DFT code, r²SCAN single point, 2 runs: 12 s (7 atoms, 450 k-points) and 25 s (14 atoms, 96 k-points, spin-polarised, light settings) on 16 vCPUs (AMD EPYC).", "Our DFT code, r²SCAN relaxation (7 atoms, 200 k-points, 7 steps): 16 s on 16 vCPUs (AMD EPYC).", "Our DFT code, r²SCAN single point with band energies (7 atoms, 240 k-points, bands at 315 k-points): 14 s on 16 vCPUs (AMD EPYC).", "Our DFT code, r²SCAN single point with density of states (7 atoms, 108 k-points, 864-point k-mesh for the density of states): 13 s on 16 vCPUs (AMD EPYC).", "Our DFT code, r²SCAN+SOC single point with density of states (7 atoms, 108 k-points, 864-point k-mesh for the density of states): 42 s on 16 vCPUs (AMD EPYC).", "Together these used 66 vCPU-minutes."]}}